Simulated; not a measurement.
{"material": "Ag(111) on ZrSi(111) (FeB structure)", "family": "metal films on silicides and a germanide", "design": {"metal": "Ag(111)", "substrate": "ZrSi(111)"}, "interface": "Ag(111) on ZrSi(111) (FeB structure)", "metal_structure": "fcc", "model": "A clean film on a clean face, at 0 K. It is strained to a common cell with at least six of its atoms to a layer, and never to a smaller one or a multiple of that, even where the two lattices match, so it usually meets the face at many different sites. The work of adhesion is the work to part them, or twice the metal's surface energy if that is less. The contact angle follows from it by the Young–Dupré equation.", "method": "r²SCAN+rVV10 with PAW at 450 eV, in the DFT code. The learned potential PET-MAD searched for the face's reconstruction and the film's placing, and DFT relaxed the lowest that it found, with the ceramic's lower half held and the film's outer layers rigid. There is no dipole correction. Each material's crystal and surface energy, and an insulator's band edges, were calculated once beforehand, and aren't among this design's timed runs.", "check_against_measurements": {"summary": "No measurement of wetting was found for these crystals, so the values are unchecked. On insulating oxides and halides, the same method's changes were 0.73 J/m² off, against 0.84 for predicting none.", "properties": {}}, "known_limit": "The work to part is the strained film's, while the metal's surface energy is the unstrained one. The contact angle, the cap on the work of adhesion and any interface energy therefore mix the two, and may be biased where the strain changes the film's area by over 5%, as it does in this cell. The size of that bias wasn't calculated.", "work_of_adhesion_J_per_m2": 2.28, "work_to_part_J_per_m2": 2.28, "work_to_part_before_sides_relax_J_per_m2": 2.55, "work_to_part_by_PET_MAD_J_per_m2": 1.87, "given_back_as_sides_relax_J_per_m2": {"film": 0.24, "ceramic": 0.04}, "contact_angle_degrees": 33, "metal_surface_energy_J_per_m2": 1.24, "ceramic_surface_energy_mean_of_both_faces_J_per_m2": 2.1, "first_layer_above_highest_ceramic_atom_angstrom": 1.46, "first_layer_to_nearest_ceramic_atom": {"Ag–Si": {"least_angstrom": 2.44, "mean_angstrom": 2.63, "film_atoms": 13, "film_atoms_near_the_least": 12, "near_means_within_angstrom": 0.35}, "Ag–Zr": {"least_angstrom": 2.84, "mean_angstrom": 3.04, "film_atoms": 13, "film_atoms_near_the_least": 10, "near_means_within_angstrom": 0.35}}, "in_the_top_angstrom_of_a_cell_of_the_bare_face": "2 Si and 1 Zr", "area_angstrom2": 99.6, "film_principal_strains": [0.0657, -0.0001], "angle_as_laid_between_film_shortest_in_plane_bond_and_face_shortest_repeat_degrees": 23.8, "k_mesh": [3, 2, 1], "crystals": ["ZrSi is indexed in Pnma, with a = 6.993 Å, b = 3.785 Å, c = 5.306 Å, as DFT relaxed it. It started from the Materials Project's entry mp-893, which PET-MAD relaxed first."], "structure_relaxed_by_PET_MAD": {"cell_angstrom": [[-7.952, 0.0, 0.0], [3.604, -12.528, 0.0], [0.0, 0.0, 27.432]], "elements": ["Si", "Si", "Zr", "Zr", "Si", "Si", "Zr", "Zr", "Zr", "Zr", "Si", "Si", "Zr", "Zr", "Si", "Si", "Si", "Si", "Zr", "Zr", "Si", "Si", "Zr", "Zr", "Zr", "Zr", "Si", "Si", "Zr", "Zr", "Si", "Si", "Si", "Si", "Zr", "Zr", "Si", "Si", "Zr", "Zr", "Zr", "Zr", "Si", "Si", "Zr", "Zr", "Si", "Si", "Ag", "Ag", "Ag", "Ag", "Ag", "Ag", "Ag", "Ag", "Ag", "Ag", "Ag", "Ag", "Ag", "Ag", "Ag", "Ag", "Ag", "Ag", "Ag", "Ag", "Ag", "Ag", "Ag", "Ag", "Ag", "Ag", "Ag", "Ag", "Ag", "Ag", "Ag", "Ag", "Ag", "Ag", "Ag", "Ag", "Ag", "Ag", "Ag", "Ag", "Ag", "Ag", "Ag", "Ag", "Ag", "Ag", "Ag", "Ag", "Ag", "Ag", "Ag", "Ag"], "positions_angstrom": [[-1.651, -0.516, 5.5], [0.151, -6.78, 5.5], [-4.224, -0.009, 6.171], [-2.422, -6.273, 6.171], [-4.617, -4.731, 6.109], [-2.815, -10.995, 6.109], [-2.462, -2.905, 6.548], [-0.66, -9.169, 6.548], [0.643, -4.364, 6.793], [2.445, -10.628, 6.793], [-5.14, -2.494, 6.846], [-3.339, -8.758, 6.846], [-7.369, -0.874, 7.169], [-5.567, -7.138, 7.169], [-2.014, -0.578, 7.834], [-0.212, -6.841, 7.834], [-1.596, -4.846, 8.235], [0.206, -11.11, 8.235], [-4.246, -4.543, 8.864], [-2.444, -10.807, 8.864], [-6.489, -2.975, 8.987], [-4.688, -9.238, 8.987], [-4.234, -1.149, 9.283], [-2.432, -7.413, 9.283], [-1.144, -2.517, 9.581], [0.648, -8.781, 9.574], [-6.86, -0.728, 9.862], [-5.072, -6.997, 9.862], [0.659, -5.406, 10.003], [2.476, -11.67, 10.006], [-1.995, -5.092, 10.601], [-0.177, -11.358, 10.597], [-3.382, -3.116, 10.992], [-1.582, -9.375, 11.013], [-5.984, -2.778, 11.708], [-4.19, -9.039, 11.737], [-0.236, -1.192, 11.921], [1.521, -7.444, 11.924], [-4.229, -5.63, 12.063], [-2.368, -11.916, 12.087], [-2.896, -0.777, 12.302], [-1.171, -7.017, 12.35], [1.063, -5.189, 12.746], [2.899, -11.455, 12.762], [-1.141, -3.677, 12.663], [0.674, -9.938, 12.651], [-3.76, -3.187, 13.314], [-1.917, -9.514, 13.353], [-5.726, -6.712, 14.74], [-10.942, -5.28, 14.779], [-8.197, -5.168, 15.05], [-5.729, -9.502, 15.027], [-3.286, -8.007, 14.7], [-8.272, -8.056, 14.998], [-3.493, -11.275, 14.889], [-8.665, -10.945, 15.047], [-3.971, -14.202, 14.619], [-1.233, -13.63, 14.616], [-6.234, -12.31, 14.978], [-2.059, -16.396, 14.826], [-6.584, -15.072, 15.169], [-7.149, -6.399, 17.293], [-4.489, -5.311, 17.188], [-9.653, -4.316, 17.297], [-7.504, -9.31, 17.308], [-4.718, -8.161, 17.25], [-9.953, -7.138, 17.16], [-5.091, -11.091, 17.306], [-2.378, -10.037, 17.228], [-5.461, -13.928, 17.322], [-2.726, -12.997, 17.095], [-7.899, -12.216, 17.317], [-3.31, -15.917, 17.226], [-0.544, -15.012, 17.225], [-8.828, -5.922, 19.58], [-6.047, -4.958, 19.58], [-3.266, -3.995, 19.58], [-9.22, -8.813, 19.58], [-6.439, -7.849, 19.58], [-3.658, -6.886, 19.58], [-6.831, -10.74, 19.58], [-4.049, -9.777, 19.58], [-7.222, -13.631, 19.58], [-4.441, -12.668, 19.58], [-1.66, -11.704, 19.58], [-4.833, -15.559, 19.58], [-2.052, -14.595, 19.58], [-5.381, -6.564, 21.932], [-10.552, -5.601, 21.932], [-7.771, -4.637, 21.932], [-5.773, -9.455, 21.932], [-2.992, -8.492, 21.932], [-8.162, -7.528, 21.932], [-3.384, -11.383, 21.932], [-8.554, -10.419, 21.932], [-3.775, -14.274, 21.932], [-0.994, -13.31, 21.932], [-6.165, -12.346, 21.932], [-1.386, -16.201, 21.932], [-6.557, -15.238, 21.932]]}, "structure_relaxed_by_DFT": {"cell_angstrom": [[-7.952, 0.0, 0.0], [3.604, -12.528, 0.0], [0.0, 0.0, 27.432]], "elements": ["Si", "Si", "Zr", "Zr", "Si", "Si", "Zr", "Zr", "Zr", "Zr", "Si", "Si", "Zr", "Zr", "Si", "Si", "Si", "Si", "Zr", "Zr", "Si", "Si", "Zr", "Zr", "Zr", "Zr", "Si", "Si", "Zr", "Zr", "Si", "Si", "Si", "Si", "Zr", "Zr", "Si", "Si", "Zr", "Zr", "Zr", "Zr", "Si", "Si", "Zr", "Zr", "Si", "Si", "Ag", "Ag", "Ag", "Ag", "Ag", "Ag", "Ag", "Ag", "Ag", "Ag", "Ag", "Ag", "Ag", "Ag", "Ag", "Ag", "Ag", "Ag", "Ag", "Ag", "Ag", "Ag", "Ag", "Ag", "Ag", "Ag", "Ag", "Ag", "Ag", "Ag", "Ag", "Ag", "Ag", "Ag", "Ag", "Ag", "Ag", "Ag", "Ag", "Ag", "Ag", "Ag", "Ag", "Ag", "Ag", "Ag", "Ag", "Ag", "Ag", "Ag", "Ag", "Ag"], "positions_angstrom": [[-1.651, -0.516, 5.5], [0.151, -6.78, 5.5], [-4.224, -0.009, 6.171], [-2.422, -6.273, 6.171], [-4.617, -4.731, 6.109], [-2.815, -10.995, 6.109], [-2.462, -2.905, 6.548], [-0.66, -9.169, 6.548], [0.643, -4.364, 6.793], [2.445, -10.628, 6.793], [-5.14, -2.494, 6.846], [-3.339, -8.758, 6.846], [-7.369, -0.874, 7.169], [-5.567, -7.138, 7.169], [-2.014, -0.578, 7.834], [-0.212, -6.841, 7.834], [-1.596, -4.846, 8.235], [0.206, -11.11, 8.235], [-4.246, -4.543, 8.864], [-2.444, -10.807, 8.864], [-6.489, -2.975, 8.987], [-4.688, -9.238, 8.987], [-4.234, -1.149, 9.283], [-2.432, -7.413, 9.283], [-1.144, -2.52, 9.582], [0.645, -8.784, 9.578], [-6.864, -0.716, 9.867], [-5.077, -6.986, 9.87], [0.653, -5.402, 9.99], [2.464, -11.669, 9.994], [-2.002, -5.094, 10.607], [-0.188, -11.357, 10.604], [-3.402, -3.116, 11.004], [-1.6, -9.373, 11.034], [-6.006, -2.765, 11.693], [-4.212, -9.039, 11.737], [-0.257, -1.185, 11.918], [1.497, -7.439, 11.93], [-4.237, -5.637, 12.077], [-2.376, -11.924, 12.106], [-2.915, -0.784, 12.307], [-1.194, -7.011, 12.381], [1.049, -5.194, 12.741], [2.892, -11.472, 12.765], [-1.154, -3.661, 12.67], [0.668, -9.928, 12.66], [-3.795, -3.202, 13.319], [-1.943, -9.518, 13.372], [-5.797, -6.775, 14.666], [-10.981, -5.268, 14.762], [-8.256, -5.27, 14.982], [-5.74, -9.52, 15.009], [-3.337, -7.967, 14.638], [-8.343, -8.139, 15.006], [-3.523, -11.268, 14.86], [-8.71, -11.06, 14.97], [-3.988, -14.194, 14.579], [-1.269, -13.714, 14.582], [-6.24, -12.305, 14.934], [-2.142, -16.477, 14.731], [-6.601, -15.053, 15.125], [-7.159, -6.42, 17.218], [-4.518, -5.314, 17.118], [-9.642, -4.308, 17.219], [-7.491, -9.351, 17.246], [-4.72, -8.157, 17.188], [-9.977, -7.117, 17.098], [-5.074, -11.093, 17.252], [-2.373, -10.007, 17.143], [-5.434, -13.925, 17.24], [-2.712, -12.981, 17.037], [-7.879, -12.233, 17.245], [-3.309, -15.92, 17.14], [-0.56, -15.025, 17.15], [-8.819, -5.922, 19.472], [-6.038, -4.958, 19.472], [-3.256, -3.994, 19.472], [-9.211, -8.813, 19.472], [-6.43, -7.849, 19.472], [-3.648, -6.885, 19.472], [-6.822, -10.74, 19.472], [-4.04, -9.776, 19.472], [-7.213, -13.631, 19.472], [-4.432, -12.668, 19.472], [-1.651, -11.704, 19.472], [-4.824, -15.559, 19.472], [-2.042, -14.595, 19.472], [-5.372, -6.564, 21.825], [-10.543, -5.6, 21.825], [-7.762, -4.637, 21.825], [-5.764, -9.455, 21.825], [-2.982, -8.492, 21.825], [-8.153, -7.528, 21.825], [-3.374, -11.383, 21.825], [-8.545, -10.419, 21.825], [-3.766, -14.274, 21.825], [-0.985, -13.31, 21.825], [-6.156, -12.346, 21.825], [-1.377, -16.201, 21.825], [-6.548, -15.237, 21.825]]}, "run_times": ["search of a film's placings with PET-MAD (100 atoms): 62 s on 16 vCPUs (AMD EPYC).", "r²SCAN+rVV10 relaxation of a slab, 5 runs (48 to 100 atoms): 32 to 271 s each on 16 vCPUs (AMD EPYC, Intel Xeon)."]}